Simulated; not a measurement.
{"formula": "ZnO", "space_group": "P6_3mc", "property": "phonon spectrum", "method": {"name": "harmonic phonons by finite displacements in r²SCAN", "program": "The DFT code for the forces and phonopy 4.13 for the interpolation, with our own scripts for the force constants and sums", "known_error": "In our tests of r²SCAN on insulators without moments, the highest optical frequency at Γ, without any longitudinal shift, was typically 1.3% from the measured one (91 crystals) and the entropy at 298 K 1.2% (62), with nine in ten within about 6 and 4%, but one soft polar mode was 30% too low."}, "notes": ["The force constants are from frozen waves at 8 distinct wavevectors, on a superlattice that is at least 10 Å across.", "The LO–TO splitting is from Born charges and ε∞ found by perturbation theory with r²SCAN.", "The optical frequencies at Γ are without the shift of the longitudinal modes.", "The sums over the modes are given whether or not the crystal survives to each temperature, and leave out anharmonicity and thermal expansion.", "An instability between the calculated wavevectors could be missed, as could a weak one to a uniform strain.", "The Debye temperature is that of a Debye spectrum with the same mean frequency, and can lie far from the usual one, which rests on the sound waves.", "The dispersion's lines are in the reciprocal axes of the conventional cell, and run from Γ up to the wave that doubles the primitive cell. A point with * is interpolated, which is least sure for the lowest branches, and can make a real mode imaginary. At ζ = 0 the longitudinal modes have their shift for that direction.", "The remaining notes are on the crystal's structure and ground state.", "The gap of an oxide of Zn, Cd, In or tetravalent Sn in r²SCAN is often half the real one."], "values": {"has_imaginary_modes": false, "highest_frequency_cm-1": 567, "optical_frequencies_at_gamma_cm-1": [92, 92, 259, 375, 398, 398, 430, 430, 543], "highest_longitudinal_frequency_at_gamma_cm-1": 567, "frequencies_at_zone_boundary_cm-1": {"A": [70, 70, 70, 70, 185, 185, 414, 414, 414, 414, 552, 552], "M": [86, 124, 133, 168, 234, 256, 434, 435, 477, 491, 536, 547], "L": [110, 110, 115, 115, 266, 266, 451, 451, 456, 456, 548, 548]}, "dispersion_cm-1": {"(ζ, 0, 0)": {"ζ = 0": [0, 0, 0, 92, 92, 259, 375, 398, 430, 430, 543, 567], "ζ = 1/8*": [39, 42, 88, 101, 123, 252, 381, 407, 439, 451, 538, 566], "ζ = 1/4*": [71, 76, 116, 160, 169, 242, 398, 423, 457, 491, 525, 563], "ζ = 3/8*": [83, 108, 128, 175, 214, 249, 421, 432, 471, 502, 524, 554], "ζ = 1/2": [86, 124, 133, 168, 234, 256, 434, 435, 477, 491, 536, 547]}, "(ζ, ζ, 0)": {"ζ = 0": [0, 0, 0, 92, 92, 259, 375, 398, 430, 430, 543, 567], "ζ = 1/6": [86, 90, 133, 168, 177, 240, 405, 431, 466, 499, 520, 560], "ζ = 1/4*": [120, 123, 162, 164, 220, 243, 434, 458, 490, 494, 523, 545], "ζ = 1/3": [142, 144, 144, 182, 233, 233, 463, 463, 480, 520, 520, 525], "ζ = 1/2": [86, 124, 133, 168, 234, 256, 434, 435, 477, 491, 536, 547]}, "(0, 0, ζ)": {"ζ = 0": [0, 0, 0, 92, 92, 259, 398, 398, 430, 430, 543, 556], "ζ = 1/8*": [20, 20, 52, 91, 91, 254, 399, 399, 429, 429, 544, 556], "ζ = 1/4*": [39, 39, 87, 87, 101, 240, 403, 403, 425, 425, 547, 555], "ζ = 3/8*": [56, 56, 80, 80, 146, 216, 408, 408, 420, 420, 550, 554], "ζ = 1/2": [70, 70, 70, 70, 185, 185, 414, 414, 414, 414, 552, 552]}}, "density_of_states": {"bin_width_cm-1": 40, "percent_of_modes": [0, 3, 16, 13, 4, 5, 9, 0, 0, 1, 12, 16, 5, 16, 1]}, "mean_frequency_cm-1": 318, "mean_frequency_by_element_cm-1": {"Zn": 185, "O": 451}, "debye_temperature_of_the_mean_frequency_K": 610, "widest_gap_cm-1": 107, "branch_groups": [{"branches": 6, "range_cm-1": [0, 268], "kinetic_energy_percent": {"Zn": 91}}, {"branches": 6, "range_cm-1": [375, 567], "kinetic_energy_percent": {"O": 91}}], "zero_point_energy_meV_per_atom": 59.2, "vibrational_free_energy_meV_per_atom": {"50 K": 59, "100 K": 57, "200 K": 46, "298 K": 27, "600 K": -68, "1000 K": -251}, "vibrational_entropy_J_per_K_mol_atoms": {"50 K": 1.7, "100 K": 6.1, "200 K": 14.8, "298 K": 22.0, "600 K": 37.4, "1000 K": 49.7}, "isochoric_heat_capacity_J_per_K_mol_atoms": {"50 K": 4.0, "100 K": 9.0, "200 K": 16.2, "298 K": 19.9, "600 K": 23.5, "1000 K": 24.4}, "isochoric_specific_heat_at_298_K_J_per_g_K": 0.49, "mean_on_site_force_constant_N_per_m": {"Zn": 177, "O": 204}, "rms_displacement_along_one_axis_at_298_K_Å": {"Zn": 0.087, "O": 0.084}, "rms_displacement_along_one_axis_at_0_K_Å": {"Zn": 0.043, "O": 0.054}, "rms_displacement_by_axis_at_298_K_Å": {"Zn": {"c": 0.091, "perpendicular to c": 0.085}, "O": {"c": 0.088, "perpendicular to c": 0.083}}}, "measured": ["The measured heat capacity is 20.21 J/(K·mol of atoms), at 298 K (assessed by Robie and Hemingway, U.S. Geological Survey Bulletin 2131, 1995).", "The measured standard entropy is 21.58 J/(K·mol of atoms), at 298.15 K, by adiabatic calorimetry (Robie et al., Journal of Chemical Thermodynamics, 1989).", "The measured highest zone-centre phonon that isn't an LO mode is 552 cm⁻¹, the silent B1 mode, at 10 K, by inelastic neutron scattering, on a single crystal (Serrano et al., Physical Review B, 2010).", "A measured heat capacity is at constant pressure, and so tends to lie above one at constant volume. It also includes any share of the spins and of the conduction electrons.", "A measured entropy includes any share of the spins and of the conduction electrons, and what expansion adds, which a value at a fixed volume leaves out.", "A measured frequency includes anharmonicity, which a harmonic one leaves out, and a mode that the measurement doesn't see can lie higher.", "Measured: Debye temperature 415 K.", "Measured: Debye temperature 414 K (calorimetric, T→0 limit from published cryogenic heat capacities).", "Measured: Debye temperature 416 K.", "Measured: heat capacity 40.2 J/(mol K), or 20.1 J/(K·mol of atoms) (hexagonal, single crystal).", "Measured: heat capacity 20.12 J/(K·mol of atoms) (zincite, 298 K).", "Measured: heat capacity 41.1 J/(mol K) (298 K).", "Measured: highest zone-centre phonon 551.7 cm⁻¹ (single crystal, 10 K, inelastic neutron scattering).", "Measured: standard entropy 21.8 J/(K·mol of atoms) (298 K, heat capacity integration).", "Measured: standard entropy 43.64 J/(mol K) (single crystal, 298.15 K, calorimetry).", "Measured: standard entropy 10.4 cal/(mol K) (298 K, heat capacity integration).", "Measured: zone-centre LO phonon 588 cm⁻¹ (wurtzite, 298 K, E1, Raman).", "Measured: zone-centre LO phonon 583 cm⁻¹ (wurtzite, E1 (E perpendicular to c)).", "Measured: zone-centre LO phonon 72 meV (hexagonal, 300 K)."], "structure": {"cell": {"a": 3.236, "c": 5.21}, "sites": [["Zn", "2b", "1/3", "2/3", 0], ["O", "2b", "1/3", "2/3", 0.3798]], "relaxed_in": "r²SCAN", "starting_structure": "a measured one from the Crystallography Open Database"}, "ground_state": {"method": "r²SCAN", "program": "dft", "energy_above_hull_meV_per_atom": 0, "magnetic_order": "none"}, "notes_on_the_results": {"notes": ["The zone's boundary is listed only where a wave doubles the cell. The softest mode there has 83% of its kinetic energy on Zn and 17% on O, and moves the atoms mostly perpendicular to c. Zn moves furthest."]}, "run_times": {"this_property": ["r²SCAN single point, 15 runs: from 5 s (4 atoms, 648 k-points) to 67 s (8 atoms, 324 k-points) on 4 vCPUs (Intel Xeon), summing to 10 min.", "r²SCAN single point, 9 runs: from 12 s (12 atoms, 6×6×6 k-mesh) to 54 s (24 atoms, 108 k-points) on 16 vCPUs (Intel Xeon), summing to 4.1 min.", "r²SCAN DFPT permittivity and Born charges with their ground state (4 atoms, 600 k-points, 1,568-point k-mesh for the field's response in a reduced basis): 1.7 min on 4 vCPUs (Intel Xeon).", "phonopy, phonon spectrum and thermal properties from given force constants (4 atoms): 1 s on 4 vCPUs (AMD EPYC).", "phonopy, phonon density of states from given force constants (4 atoms): 2 s on 4 vCPUs (AMD EPYC).", "phonopy, phonon dispersion from given force constants (4 atoms): 1 s on 4 vCPUs (AMD EPYC).", "Together these used 1.9 vCPU-hours."]}}